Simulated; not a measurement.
{"formula": "ScNiC2", "space_group": "P4/nmm", "property": "pair of antisites", "of": {"defect": "Ni and Sc on each other's sites", "ends_as": "another defect, in which an exchanged atom lies far from the site that it was given", "charge": 0}, "method": {"name": "r²SCAN supercell, relaxed in a fixed cell", "program": "dft", "known_error": "It wasn't checked against measurement; in our tests larger cells changed it by up to 0.52 eV, and may change it by more where the two atoms aren't neighbours or leave their sites."}, "notes": ["Two nearby atoms of unlike elements, from among Ni and Sc, were exchanged in a supercell of 64 atoms that repeats every 9.5 Å, and all atoms were relaxed in the fixed cell.", "The remaining notes are on the crystal's structure and ground state.", "A real form can lie above another if it is made at high pressure or temperature. DFT can also misrank two forms, as r²SCAN puts rutile above anatase, and hcp Co above bcc."], "caution": "The crystal's structure or ground state is in some doubt; see the notes after the results.", "structure": {"origin_choice": 2, "cell": {"a": 3.347, "c": 7.257}, "sites": [["Sc", "2c", 0.25, 0.25, 0.3429], ["Ni", "2a", 0.75, 0.25, 0], ["C", "2c", 0.25, 0.25, 0.6466], ["C", "2c", 0.25, 0.25, 0.8355]], "relaxed_in": "r²SCAN", "starting_structure": "a calculated one from the Materials Project"}, "values": {"energy_to_exchange_two_nearby_atoms_eV": 3.59}, "ground_state": {"method": "r²SCAN", "program": "dft", "energy_above_hull_meV_per_atom": 19, "magnetic_order": "none"}, "notes_on_the_results": {"notes": ["The pair is Ni–Sc (3.00 Å), whose exchange takes 3.59 eV.", "The exchanged Sc ends 1.3 Å from the site that it was given, so the energy is that of what the swap turns into, and not of a plain pair of antisites. The distances that shorten by 0.4 Å or more, to under 3.6 Å, are 1 Ni–Sc from 3.00 to 2.55 Å, 2 Ni–Sc from 3.29 to 2.64 Å, 2 Ni–Sc from 3.35 to 2.80 Å, 2 C–Sc from 3.06 to 2.49 Å, 1 Ni–Ni from 3.35 to 2.74 Å, 2 C–Sc from 3.93 to 3.05 Å and 6 more, which may include new bonds. In all, 1 Ni and 1 Sc move by 0.9 to 1.3 Å.", "The final run's finer k-points raised the swap's energy by 0.11 eV, which is included. A learned potential (PET-OMat) gave DFT its first guess, and found no other low minimum by pushing the atoms around this pair, leaving aside any in which it goes back.", "The remaining notes are on the crystal's structure and ground state.", "The crystal lies 19 meV per atom above another structure of this formula, one built by analogy with a form of LuNiC₂, in space group Amm2."]}, "run_times": {"this_property": ["The learned potential PET-OMat, relaxations of a supercell with an antisite pair (64 atoms, 1 defect position): 59 s on 16 vCPUs (Intel Xeon).", "r²SCAN relaxation in a fixed cell, 2 runs (64 atoms, 3×3×3 k-mesh): 64 s (5 steps) and 2.9 min (12 steps) on 16 vCPUs (Intel Xeon).", "r²SCAN single point, 3 runs (64 atoms): from 75 s (3×3×3 k-mesh, spin-polarised) to 2.5 min (6×6×6 k-mesh) on 16 vCPUs (Intel Xeon), summing to 5.2 min.", "r²SCAN single point, 2 runs (8 atoms): 4 s (216 k-points) and 12 s (1,728 k-points) on 4 vCPUs (Intel Xeon).", "Together these used 2.7 vCPU-hours.", "Its runs, timed or not, include those on the perfect crystal."]}}